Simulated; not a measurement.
{"fragment": "iPr-dad", "formula": "C8H16N2", "abbreviations": {"iPr-dad": "1,4-diisopropyl-1,4-diazabutadiene, C8H16N2"}, "face": "NiSi(111)", "about": "Part of a network of reactions for the thermal atomic layer deposition of NiSi on itself. The slab was cut from the crystal at rev-vdW-DF2's lattice (a = 5.156, b = 3.364, c = 5.600 Å), and is 8.2 Å thick, with its lowest 57% of atoms held and Ni and Si outermost. In rev-vdW-DF2 it had the lowest surface energy, by only 1 to 3%, of 39 endings of 9 low-index faces that aren't polar, each in its smallest cell, at chemical potentials midway between those of the film's equilibria with its two neighbouring solids. In rev-vdW-DF2's tests of this slab with Cl, CO and an adatom, a finer k-mesh than the energies' moved an energy of adsorption by up to 0.01 eV (0.8%), a wider cell (where the site was the same) by 0.009 eV (0.7%), and more held layers by 0.03 eV (2.3%), where the percentages are of those energies' mean size.", "method": "Plane-wave PAW DFT. rev-vdW-DF2 made the structures and vibrations, from starts that learned potentials proposed, and r²SCAN+rVV10, optB88-vdW and RPBE are single points on those structures. optB88-vdW is close kin to rev-vdW-DF2, so their agreement shows little, and RPBE has no dispersion, so it binds large fragments too weakly. A star marks what is adsorbed. Each fragment is alone in its cell on a clean face, where a film that grows is crowded and rough. Energies are electronic, with no zero-point energy unless they say so. The slab is Ni56Si64, with its lowest 68 atoms held, in a cell of 1.54 nm² by 25 Å, with a dipole correction. Its k-mesh is 2×2 shifted for structures and 3×3 shifted for energies, which are extrapolated from a Gaussian smearing of 0.2 eV. Each energy had a search for lower electronic states. rev-vdW-DF2's also tested for a magnet, and the other methods have spin only where it found one. Free molecules and solids were relaxed in rev-vdW-DF2 too, in cells and meshes of their own, and each method has one cutoff for them and the slab. Atoms count as bonded within 1.22 times the sum of their covalent radii plus 0.1 Å, and hollows of different stacking aren't told apart. Wavenumbers are with the slab held still, so by the reduced mass the stretch of a bond to one of its atoms is too low, by up to about half where that atom is much the lighter.", "search": "The learned potential PET-MAD relaxed 112 starts, which were made by docking it at random sites. It then tried 96 changes to the lowest. Another learned potential relaxed 144 more starts. DFT relaxed 3 of the proposed structures.", "known_errors": ["Against 9 binding energies of H, O and small molecules on Ru, Rh and Ir, derived from measurements, the mean absolute error was 0.33 eV (29% of the mean size) in rev-vdW-DF2, 0.49 (43%) in r²SCAN+rVV10, 0.33 (29%) in optB88-vdW and 0.29 (25%) in RPBE. In rev-vdW-DF2, all of them were too strong. RPBE's error is mostly that of NH₃ and two alkanes, which it binds too weakly or not at all. In rev-vdW-DF2, 7 differences between them of over 0.2 eV (0.61 on average) were 25% off, and 100% had the right sign. So rev-vdW-DF2 missed our pass mark (0.2 eV and 25%, with differences under 50% off and 85% right in sign). Trends between faces are barely tested. No measured case had a halogen, a precursor or a large ligand, or was on Mo or a compound.", "A random 75 early fragments were searched again, about three times as hard and from another seed. In rev-vdW-DF2 that found a state over 0.1 eV lower (3% of a mean formation energy) in 6 of them, by at most 0.8 eV. The larger ones among them had had about 50 to 65 starts on PET-MAD, where later ones have 112."], "first_starts_that_became_something_else_on_PET-MAD": {"CH3CH(CH3)NCHCHNC(CH3)CH3* + H*": 1}, "adsorption_energy_eV": {"reaction": "iPr-dad(g) → iPr-dad*", "rev-vdW-DF2": -3.49, "r²SCAN+rVV10": -4.0, "optB88-vdW": -3.49, "RPBE": -1.28, "range": "2.72 eV, 89% of their mean size (0.51 eV without RPBE)", "signs": "agree"}, "formation_energy_eV": {"reaction": "8 CH4(g) + 2 NH3(g) → iPr-dad* + 11 H2(g)", "rev-vdW-DF2": 4.8, "r²SCAN+rVV10": 5.4, "optB88-vdW": 4.69, "RPBE": 8.32, "range": "3.63 eV, 63% of their mean size (0.71 eV without RPBE)", "signs": "agree"}, "desorption": {"about": "Whole, by detailed balance with an ideal gas, assuming that every collision sticks with no barrier, on 15 sites a nm². It may react sooner. The adsorbate's atoms vibrate harmonically on a rigid slab, with imaginary modes and those under 50 cm⁻¹ raised to that, which understates the entropy of what is loosely bound.", "°C": [200, 300, 400], "rev-vdW-DF2_zero_point_change_on_adsorbing_eV": 0.05, "free_energy_of_adsorption_at_10_Pa_eV": {"rev-vdW-DF2": [-1.85, -1.51, -1.18], "r²SCAN+rVV10": [-2.36, -2.02, -1.69], "optB88-vdW": [-1.85, -1.51, -1.18], "RPBE": [0.36, 0.7, 1.03]}, "log10_rate_constant_per_s": {"rev-vdW-DF2": [-15.9, -9.5, -5.1], "r²SCAN+rVV10": [-21.3, -14.0, -8.9], "optB88-vdW": [-15.9, -9.5, -5.1], "RPBE": [7.7, 9.9, 11.5], "range": [29.0, 23.9, 20.4], "range_without_RPBE": [5.4, 4.5, 3.8]}}, "in_rev-vdW-DF2": {"bonded": "N to 1 Si; C to 1 Si (×2); N to 1 Ni and 1 Si", "bonds_to_the_slab_Å": {"N11–Si(s)": [1.76], "C12–Si(s)": [1.94], "C14–Si(s)": [1.94], "N16–Si(s)": [1.88], "N16–Ni(s)": [2.16]}, "own_bonds_Å": {"C1–C5": 1.53, "C5–C7": 1.52, "C5–N11": 1.48, "N11–C12": 1.47, "C12–C14": 1.56, "C14–N16": 1.49, "N16–C17": 1.51, "C17–C19": 1.53, "C17–C23": 1.52}, "bader_charge_e": -2.47, "bader_charges_e": {"C1": 0.02, "C5": 0.36, "C7": 0.01, "N11": -1.37, "C12": -0.26, "C14": -0.31, "N16": -1.27, "C17": 0.3, "C19": 0.01, "C23": 0.02}, "work_function_eV": {"clean": 4.92, "with_it": 4.05}, "d_band_centre_of_the_bonded_atoms_when_clean_eV": -1.9, "largest_move_of_a_slab_atom_Å": 0.82, "wavenumbers_cm-1": "34 67 73 91 113 134 169 194 214 223 242 252 272 302 351 384 401 408 447 481 508 544 572 664 702 790 842 891 901 902 914 922 938 945 959 973 1032 1097 1105 1108 1110 1147 1153 1162 1239 1263 1288 1298 1330 1338 1346 1348 1365 1366 1424 1425 1431 1437 1444 1445 1449 1454 2877 2886 2899 2926 2931 2932 2934 2959 2993 2999 2999 3001 3006 3006 3007 3016", "poses_and_their_eV_above_it_on_the_structures_mesh": [["N to 1 Si; C to 1 Si (×2); N to 1 Ni and 1 Si", 0.0], ["N to 1 Ni and 1 Si; C to 1 Si (×2); N to 1 Si", 0.18], ["N to 1 Si (×2); C to 1 Si", 0.24]], "structure_Å": "C1 0.00 0.00 3.30; H2 0.93 0.08 2.72; H3 0.26 -0.05 4.37; H4 -0.59 0.92 3.14; C5 -0.77 -1.25 2.87; H6 -1.68 -1.34 3.50; C7 0.06 -2.51 3.05; H8 -0.49 -3.41 2.73; H9 0.99 -2.46 2.46; H10 0.35 -2.63 4.11; N11 -1.25 -1.12 1.48; C12 -2.44 -0.30 1.28; H13 -2.51 0.44 2.09; C14 -3.75 -1.13 1.15; H15 -3.85 -1.78 2.04; N16 -4.99 -0.31 1.00; C17 -5.64 0.06 2.31; H18 -6.54 0.62 2.02; C19 -6.11 -1.16 3.09; H20 -5.28 -1.75 3.51; H21 -6.72 -1.83 2.46; H22 -6.73 -0.83 3.94; C23 -4.79 1.00 3.17; H24 -4.40 1.84 2.57; H25 -5.41 1.40 3.98; H26 -3.94 0.47 3.63; Si(s) -0.35 -1.47 0.00; Si(s) -2.35 0.66 -0.40; Si(s) -3.48 -2.33 -0.35; Si(s) -6.17 -0.87 -0.34; Ni(s) -4.92 1.29 -0.45"}, "notes_on_the_results": {"doubts": ["It moves an atom of the slab by 0.82 Å, so it doesn't simply lie on the face as that was cut."]}, "run_times": ["a search for a fragment's poses with the learned potential PET-MAD (146 atoms): 1,358 s on 16 vCPUs (AMD EPYC).", "relaxations with a learned potential, and not DFT (146 atoms): 45 s on one shared H100.", "rev-vdW-DF2 relaxation of a slab, 4 runs (120 to 146 atoms): 55 to 608 s each on 16 vCPUs (AMD EPYC, Intel Xeon).", "rev-vdW-DF2 single point on a slab, with a search for lower electronic states, 3 runs (120 to 146 atoms): 33 to 584 s each on 16 vCPUs (AMD EPYC).", "r²SCAN+rVV10 single point on a slab, with a search for lower electronic states, 2 runs (120 to 146 atoms): 219 to 370 s each on 16 vCPUs (AMD EPYC).", "optB88-vdW single point on a slab, with a search for lower electronic states, 2 runs (120 to 146 atoms): 67 to 115 s each on 16 vCPUs (AMD EPYC).", "RPBE single point on a slab, with a search for lower electronic states, 2 runs (120 to 146 atoms): 68 to 73 s each on 16 vCPUs (AMD EPYC).", "rev-vdW-DF2 force constants of an adsorbate by finite differences in the DFT code, 5 runs (146 atoms): 803 to 2,575 s each on 16 vCPUs (AMD EPYC, Intel Xeon)."]}